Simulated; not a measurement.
{"formula": "BaMoO3", "space_group": "Pm-3m", "property": "surface energy and work function", "of": {"face": "(1 1 1)", "terminations": ["BaO3, with Mo at 1.17 Å beneath it as cut", "Mo, with BaO3 at 1.17 Å beneath it as cut"]}, "method": {"name": "r²SCAN on a slab", "program": "dft", "known_error": "In our r²SCAN tests on four faces of Fe and Ni, work functions were 0.25 to 1.0 eV too low, and Fe's mean surface energy matched measurement; other magnets' are untested."}, "notes": ["The slab was started in the crystal's magnetic order, and no other was tried at the face.", "The surface stress is rough: in our test on one face of a metal, it went from 0.8 to 1.9 N/m with the mesh and the thickness.", "The moments are sizes, for each element's outermost atoms, however deep those lie. Each is within a sphere whose radius is about 0.4 of its atom's shortest bond, so a change in that bond at the face changes the value by that alone.", "The cut breaks 21.1 Ba–O (2.86 to 2.88 Å) and 10.5 Mo–O (2.00 to 2.04 Å) bonds per nm², for the two new faces together.", "The slab's two sides differ, so its energy and stress are their means, and any pair of numbers is in the order of the terminations.", "In r²SCAN+U (U = 2.7 eV on Mo) the crystal is a metal. Here it's relaxed and cut without the U, since our slabs can't be started from the orbitals that it fills with one. The slab's d or f electrons may still have settled in other orbitals than the crystal's, which isn't checked directly.", "The slab's atoms weren't shaken in DFT, so any distortion that orders the orbitals at the face may have been missed. In our tests with a U on six faces whose ions have a choice of orbitals, shaking lowered two surface energies, by 12 and 23%.", "The slab is bare and stoichiometric. A learned potential (PET-OMat) chose its cut and starting positions, from which r²SCAN relaxed it, with its middle held. A reconstruction may have been missed, and no other thickness was tried.", "The remaining notes are on the crystal's structure and ground state.", "Without a U, r²SCAN can turn an insulating oxide or halide with moments into a metal.", "r²SCAN can give a metal moments that are too large, or that the real one lacks, and can choose the wrong order."], "caution": "The crystal's structure or ground state is in some doubt; see the notes after the results.", "values": {"mean_surface_energy_J_per_m2": 1.58, "work_function_eV": [2.15, 2.77], "mean_tensile_surface_stress_averaged_over_directions_N_per_m": -1.1, "outer_atoms_move_out_from_slab_middle_A": [{"O": -0.13, "Ba": 0.0}, {"Mo": -0.19}], "moment_within_spheres_of_topmost_atoms_μB": [{"Mo": 0.02}, {"Mo": 1.05}], "their_moment_within_spheres_in_the_crystal_μB": [{"Mo": 0.82}, {"Mo": 0.82}]}, "structure": {"cell": {"a": 4.054}, "sites": [["Ba", "1a", 0, 0, 0], ["Mo", "1b", 0.5, 0.5, 0.5], ["O", "3c", 0, 0.5, 0.5]], "relaxed_in": "r²SCAN", "starting_structure": "a calculated one from the Materials Project", "slab": {"atoms": 50, "thickness_A": 11.7, "surface_cell": {"a": 5.77, "b": 9.88, "gamma": 90.0}}}, "ground_state": {"method": "r²SCAN", "program": "dft", "energy_above_hull_meV_per_atom": 0, "magnetic_order": "antiferromagnetic"}, "notes_on_the_results": {"notes": ["The slab has a gap of 0.19 eV, at whose middle the Fermi level is taken.", "Another cut of this face gives 1.64 J/m².", "The remaining notes are on the crystal's structure and ground state.", "In its magnetic order, a distortion strains the crystal by up to 1.1%, which is averaged out in the structure that is given."]}, "run_times": {"this_property": ["The learned potential PET-OMat, first guess at the structure, which DFT may not use (10 atoms): 8 s on 4 vCPUs (Intel Xeon).", "The learned potential PET-OMat, screening and relaxations of candidate slabs, 3 runs (at most 96 atoms): from 54 s (1 face) to 2.4 min (7 faces) on 16 vCPUs (AMD EPYC), summing to 4.3 min.", "r²SCAN relaxation in a fixed cell, 4 runs (spin-polarised, cell with vacuum): from 4.9 min (30 atoms, 49 k-points, 6 steps) to 39 min (50 atoms, 28 k-points, 10 steps) on 16 vCPUs, summing to 80 min.", "r²SCAN single point, 7 runs (spin-polarised): from 32 s (10 atoms, 1,700 k-points) to 19 min (50 atoms, 60 k-points, cell with vacuum) on 16 vCPUs, summing to 37 min.", "r²SCAN single point with band energies (50 atoms, 60 k-points, bands at 18 k-points, spin-polarised, cell with vacuum): 11 min on 16 vCPUs (AMD EPYC).", "Together these used 35 vCPU-hours.", "These runs were for 4 cuts of its faces together."]}}